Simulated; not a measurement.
{"formula": "Ag2ZnSnTe2S2", "space_group": "Fmm2", "property": "lattice thermal conductivity", "of": {"temperature_K": 300}, "method": {"name": "the phonons' Boltzmann equation with three-phonon, four-phonon and isotope scattering but none by electrons, and wave-like tunnelling between branches, on forces from r²SCAN+rVV10", "program": "The DFT code, phono3py 4.13 and FourPhonon 1.3, with our own scripts for the force constants", "known_error": "In our test of r²SCAN near 300 K on 7 crystals with such strongly damped phonons, it was typically a factor of 1.4 from the measured value, and mostly too low. None of those was a metal or a magnet, or held hydrogen."}, "notes": ["Te and S are ordered here on sites with like surroundings, over which a real sample may mix them at random. The conductivity is the ordered model's. Scattering by disorder is left out, so the disordered alloy's may be several times lower, above all where it mixes unlike masses.", "The conductivity is a mean over directions, for the perfect lattice as it is at 0 K, whether or not that survives to this temperature.", "The force constants were fitted to the forces in 178 randomly displaced supercells, without the long-range forces of Born charges, which need a gap.", "The strongest bonds set the cubic forces' share, which says little of a loosely held atom.", "The carriers' medians are weighted by the heat that each mode carries, and that of the free path needn't be the product of the other two. These medians follow whichever modes still carry the heat, so more scattering can raise them.", "The carriers' speed along a direction is only its part that way, and the figures that name no direction are of the mean.", "Branches are counted from the lowest at each wavevector.", "The phonons' mesh has 1,260 wavevectors, and a listed mode's share of the heat is that of all its equivalent wavevectors together. The modes nearest Γ also stand for the longer waves that the mesh misses, so their shares, and those of the lowest frequencies, depend on the mesh. The four-phonon rates are sampled at random, so the lifetime and share of a mode that is scattered mostly that way can be far off.", "Tunnelling between branches is in the conductivity, and is left out of the shares of the heat and of the medians.", "The grains' walls are taken to scatter every phonon. The values by axis within one grain have the bulk crystal's tunnelling.", "The heat capacity and the diffusivity too are the vibrations' alone.", "The supercells' electrons are smeared by 0.2 eV, which weakens any anomaly that comes from the Fermi surface.", "Wavevectors q are in the reciprocal axes of the conventional cell.", "The values leave out spin–orbit coupling.", "The remaining notes are on the crystal's structure and ground state.", "r²SCAN+rVV10 puts Cu's and Ag's filled d levels too high, so such a compound's gap is typically 0.6 to 1.1 eV too narrow, and can close."], "caution": "Some of these results are doubtful; see the notes after them.", "structure": {"cell": {"a": 8.039, "b": 8.58, "c": 12.425}, "sites": [["Ag", "8b", 0.25, 0.25, 0], ["Zn", "4a", 0, 0, 0.2076], ["Sn", "4a", 0, 0, 0.7222], ["Te", "8c", 0, 0.2347, 0.3451], ["S", "8d", 0.2492, 0, 0.1051]], "relaxed_in": "r²SCAN+rVV10", "starting_structure": "a calculated one from the Open Quantum Materials Database"}, "values": {"conductivity_W_per_m_K": 1.1, "conductivity_by_axis_W_per_m_K": {"a": 1.5, "b": 1.2, "c": 0.63}, "isotopically_pure_conductivity_W_per_m_K": 1.1, "conductivity_in_100_nm_grains_W_per_m_K": 0.89, "conductivity_by_axis_within_one_100_nm_grain_W_per_m_K": {"a": 1.2, "b": 0.98, "c": 0.46}, "frequency_below_which_heat_is_carried_in_100_nm_grains_cm-1": {"50%": 40, "90%": 91}, "percent_of_heat_by_the_lowest_three_branches_in_100_nm_grains": 48, "lattice_thermal_diffusivity_mm2_per_s": 0.74, "isochoric_heat_capacity_MJ_per_m3_K": 1.47, "heat_carriers": {"median_free_path_nm": 8.0, "median_speed_km_per_s": 1.4, "median_lifetime_ps": 6.3, "percent_of_heat_capacity_that_carries_half_the_heat": 2.5}, "heat_carriers_along_the_best_direction": {"median_speed_km_per_s": 1.2, "median_lifetime_ps": 4.5, "percent_of_heat_capacity_that_carries_half_the_heat": 1.7}, "heat_carriers_along_the_worst_direction": {"median_speed_km_per_s": 1.1, "median_lifetime_ps": 12, "percent_of_heat_capacity_that_carries_half_the_heat": 0.19}, "frequency_below_which_heat_is_carried_cm-1": {"50%": 31, "90%": 83}, "percent_of_heat_by_frequency_cm-1": {"0 to 20": 28, "20 to 40": 30, "40 to 60": 21, "60 to 80": 9, "80 to 100": 5, "100 to 120": 2, "120 to 140": 2, "over 140": 3}, "percent_of_heat_by_branch": {"1": 19, "2": 22, "3": 15, "4": 5, "5": 6, "6": 7, "7 to 24": 26}, "modes_that_carry_the_most_heat": [{"branch": 3, "at": "q = (0, 0, 1/5)", "equivalent_wavevectors": 2, "frequency_cm-1": 19, "speed_km_per_s": 3.5, "lifetime_ps": 38, "percent_of_heat": 2.8}, {"branch": 2, "at": "q = (1/9, 0, 0)", "equivalent_wavevectors": 2, "frequency_cm-1": 8, "speed_km_per_s": 1.9, "lifetime_ps": 160, "percent_of_heat": 2.7}, {"branch": 3, "at": "q = (0, 1/7, 0)", "equivalent_wavevectors": 2, "frequency_cm-1": 22, "speed_km_per_s": 3.9, "lifetime_ps": 22, "percent_of_heat": 2.1}, {"branch": 3, "at": "q = (1/9, 1/7, 0)", "equivalent_wavevectors": 4, "frequency_cm-1": 24, "speed_km_per_s": 3.4, "lifetime_ps": 17, "percent_of_heat": 1.9}, {"branch": 1, "at": "q = (1/9, 0, 0)", "equivalent_wavevectors": 2, "frequency_cm-1": 5, "speed_km_per_s": 1.1, "lifetime_ps": 300, "percent_of_heat": 1.9}, {"branch": 2, "at": "q = (0, 1/7, 1/5)", "equivalent_wavevectors": 4, "frequency_cm-1": 12, "speed_km_per_s": 1.4, "lifetime_ps": 87, "percent_of_heat": 1.9}, {"branch": 1, "at": "q = (1/9, 1/7, 1/5)", "equivalent_wavevectors": 8, "frequency_cm-1": 12, "speed_km_per_s": 1.3, "lifetime_ps": 51, "percent_of_heat": 1.5}, {"branch": 2, "at": "q = (0, 1/7, 0)", "equivalent_wavevectors": 2, "frequency_cm-1": 9, "speed_km_per_s": 1.8, "lifetime_ps": 70, "percent_of_heat": 1.4}], "heat_capacity_weighted_anharmonic_linewidth_percent_of_frequency": 4.2, "cubic_forces_at_classical_thermal_displacements_percent_of_harmonic": 24, "four_phonon_percent_of_heat_carrying_phonons_scattering": 31, "tunnelling_percent_of_conductivity": 10}, "ground_state": {"method": "r²SCAN+rVV10", "program": "dft", "energy_above_hull_meV_per_atom": 114, "magnetic_order": "none"}, "notes_on_the_results": {"notes": ["In r²SCAN+rVV10 the crystal has no gap, or one of under 0.1 eV. Heat that electrons carry, which is most of a good metal's, is left out, and so is their scattering of phonons. In our test, InAs, InSb and black phosphorus, whose calculated gaps are under 0.1 eV, came within 13% of their measured conductivities. Cu, TiC and θ-TaN came within 15% of the lattice's part in published calculations that have that scattering, but W was 4 times as high. Al was about 2 to 3.5 times as high as published even without it. TiN, HfN, TaC and NbC, which were checked for their high values, were 4 to 9 times as high as published lattice parts.", "The conductivity would be 49% higher without four-phonon scattering, and 1% lower in the relaxation-time approximation.", "Our own correction for the longest sound waves, which phono3py's mesh samples poorly, gives 9% of the conductivity.", "Tunnelling isn't calculated again for the mean values without four-phonon scattering, with one isotope of each element and in grains, but is held at 0.11 W/(m K).", "By the fitted force constants, the lowest optical mode at Γ is 28 cm⁻¹, moving the atoms mostly along a, with 29% of its kinetic energy on Ag, 27% on Sn, 22% on Zn and 14% on S; and the lowest mode of the waves that double the cell, at the zone-boundary point q = (1, 0, 0), is 13 cm⁻¹, moving the atoms mostly along a, with 57% of its kinetic energy on Ag and 43% on Te. Under 40 cm⁻¹ the fit can be off by tens of cm⁻¹, and can hide a weak instability.", "At 300 K its phonons are strongly damped. Heat then also shifts their frequencies, which is left out, and can change the value by a third or more.", "In its harmonic spectrum, by frozen waves, a mode at Γ or on the zone's boundary is too soft, beside the calculation's noise, to be sure of its frequency or that it's real."]}, "run_times": {"this_property": ["Drawing of randomly displaced supercells: 2 s on 4 vCPUs (AMD EPYC).", "r²SCAN+rVV10 single point, 182 runs: from 15 s (24 atoms, 36 k-points) to 90 s (40 atoms, 30 k-points) on 16 vCPUs (AMD EPYC), summing to 92 min.", "phono3py and FourPhonon, phonon Boltzmann transport with three-phonon scattering and randomly sampled four-phonon processes, after a fit of force constants to given forces (8 atoms, 1,260 three-phonon q-points): 4.7 min on 16 vCPUs (AMD EPYC).", "Together these used 26 vCPU-hours."]}}